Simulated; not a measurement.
{"material": "Si₀.₆₅₆₂₅Ge₀.₂₁₈₇₅Sn₀.₁₂₅/Ge on Si₀.₅Ge₀.₅(110)", "family": "junctions of silicon, germanium and tin", "design": {"substrate": "Si0.5Ge0.5", "face": "110", "first": "Si0.65625Ge0.21875Sn0.125", "second": "Ge"}, "junction": "Si₀.₆₅₆₂₅Ge₀.₂₁₈₇₅Sn₀.₁₂₅/Ge on Si₀.₅Ge₀.₅(110)", "substrate": "Si0.5Ge0.5", "face": "110", "method": "VASP. Each layer is strained to the substrate's lattice and relaxed in r²SCAN+rVV10. Its band edges are HSE06's, plus the shift that spin–orbit coupling gives the valence edge in r²SCAN. A superlattice of the two, relaxed in r²SCAN, lines them up. An alloy's conduction edge is the centre of its lowest unfolded valley. Its valence edge comes from the centre of its cell's three top levels, split again by the standard three-band formula, with its parents' calculated splitting under this strain and the cell's own strength of spin–orbit coupling.", "check_against_measurements": {"summary": "Against 19 measured junctions on (001), the barrier for holes missed by 0.10 eV on average, which passed narrowly. Most were measured by only one laboratory each, 17 have pure silicon as one side, and only three differ in tin, by up to 10%. The four barriers for electrons all join silicon to alloys with at most 35% germanium, so those in germanium-rich or tin alloys are unchecked, as are junctions of germanium with its tin alloys, the (110) face and the gaps.", "properties": {"barrier for holes": {"bar": "met", "least_change_taken_as_resolved": "0.2 eV"}, "barrier for electrons": {"bar": "missed, with only four measured junctions against the six needed, though those were 0.05 eV off on average", "least_change_taken_as_resolved": "0.2 eV"}}}, "limits": "The atoms are at rest and the interfaces abrupt. Each layer is taken as coherent and uniform, whether or not it could be grown so. This method's gaps are mostly too small, by up to about 0.3 eV in cubic III–V compounds, 0.5 in cubic II–VI ones and 0.9 in ZnO, so it can close a narrow gap that is really open. Against the centre of the top levels in cells of 256 atoms, in r²SCAN without spin–orbit coupling, an alloy's valence edge was mostly within 0.04 eV, but up to 0.12 too low in alloys of very unlike anions, whose highest, partly localised level lay up to 0.18 above it. The small cell also mixes the valleys, so the conduction edge can lie 0.3 eV above the cell's lowest level, and is then uncertain by about 0.1.", "definition": "A barrier is the step in energy that a carrier meets in passing from the first layer into the second, as the mean of the superlattice's two interfaces. For electrons it is the second layer's conduction edge less the first's, and for holes the first layer's valence edge less the second's.", "barriers_eV": {"HSE06": {"electrons": 0.294, "holes": -0.344}, "HSE06 with spin–orbit coupling": {"electrons": 0.294, "holes": -0.369}}, "alignment_as_calculated": "of type II, with electrons in the first layer and holes in the second, whose edges lie 0.25 eV apart", "first_layer": {"material": "Si0.65625Ge0.21875Sn0.125", "cell": "one special quasirandom structure of 32 atoms", "unstrained_a_by_Vegards_law_A": 5.617, "mean_strain_in_plane_percent": -1.35, "strain_along_growth_axis_percent": 0.48, "mean_tensile_stress_in_plane_GPa": -2.5, "mean_bond_lengths_A": {"Ge–Ge": 2.442, "Ge–Sn": 2.564, "Si–Ge": 2.4, "Si–Si": 2.357, "Si–Sn": 2.524, "Sn–Sn": 2.686}, "band_gap_eV": {"HSE06": 0.683, "HSE06 with spin–orbit coupling": 0.623}, "HSE06_valleys_above_conduction_edge_eV": {"Δ": [0.21, 0.2, 0.0], "X": [0.27, 0.23, 0.04], "L": [0.83, 0.81, 0.63, 0.63], "Γ": [1.61]}, "splitting_of_top_two_valence_bands_from_its_parents_under_this_strain_eV": 0.091, "small_cells_own_highest_level_above_the_valence_edge_eV": 0.047, "structure_before_relaxing": {"cell_A": [[7.836, 0.0, 0.0], [0.0, 11.082, 0.0], [0.0, 0.0, 8.009]], "symbols": ["Sn", "Si", "Si", "Si", "Sn", "Si", "Si", "Si", "Si", "Ge", "Si", "Ge", "Sn", "Ge", "Ge", "Si", "Si", "Si", "Si", "Ge", "Ge", "Si", "Si", "Si", "Si", "Si", "Ge", "Sn", "Si", "Si", "Si", "Si"], "positions_A": [[0.0, 0.0, 1.001], [0.0, 1.385, 3.003], [1.959, 2.77, 3.003], [1.959, 4.156, 1.001], [0.0, 0.0, 5.006], [0.0, 1.385, 7.008], [1.959, 2.77, 7.008], [1.959, 4.156, 5.006], [0.0, 5.541, 1.001], [0.0, 6.926, 3.003], [1.959, 8.312, 3.003], [1.959, 9.697, 1.001], [0.0, 5.541, 5.006], [0.0, 6.926, 7.008], [1.959, 8.312, 7.008], [1.959, 9.697, 5.006], [3.918, 0.0, 1.001], [3.918, 1.385, 3.003], [5.877, 2.77, 3.003], [5.877, 4.156, 1.001], [3.918, 0.0, 5.006], [3.918, 1.385, 7.008], [5.877, 2.77, 7.008], [5.877, 4.156, 5.006], [3.918, 5.541, 1.001], [3.918, 6.926, 3.003], [5.877, 8.312, 3.003], [5.877, 9.697, 1.001], [3.918, 5.541, 5.006], [3.918, 6.926, 7.008], [5.877, 8.312, 7.008], [5.877, 9.697, 5.006]]}, "structure_after_relaxing": {"cell_A": [[7.836, 0.0, 0.0], [0.0, 11.082, 0.0], [0.0, 0.0, 7.982]], "symbols": ["Sn", "Si", "Si", "Si", "Sn", "Si", "Si", "Si", "Si", "Ge", "Si", "Ge", "Sn", "Ge", "Ge", "Si", "Si", "Si", "Si", "Ge", "Ge", "Si", "Si", "Si", "Si", "Si", "Ge", "Sn", "Si", "Si", "Si", "Si"], "positions_A": [[0.088, 0.147, 1.001], [0.007, 1.621, 3.033], [2.014, 2.834, 2.992], [1.984, 4.174, 0.994], [-0.0, 0.004, 4.99], [0.013, 1.619, 6.948], [2.013, 2.835, 6.985], [2.109, 4.061, 4.991], [0.024, 5.525, 0.997], [0.051, 6.958, 2.904], [2.043, 8.286, 3.002], [2.101, 9.656, 1.029], [0.014, 5.452, 4.986], [-0.002, 6.955, 7.07], [2.041, 8.291, 6.977], [2.058, 9.604, 4.963], [3.837, 0.146, 1.0], [3.9, 1.403, 2.975], [5.814, 2.797, 3.002], [5.851, 4.172, 1.002], [3.912, 0.012, 4.99], [3.89, 1.402, 7.006], [5.813, 2.796, 6.977], [5.724, 4.067, 4.986], [3.892, 5.554, 0.997], [3.878, 6.817, 3.01], [5.806, 8.204, 3.084], [5.754, 9.646, 0.969], [3.899, 5.51, 4.987], [3.923, 6.814, 6.964], [5.805, 8.196, 6.89], [5.776, 9.593, 5.014]]}}, "second_layer": {"material": "Ge", "cell": "four atoms", "unstrained_a_by_Vegards_law_A": 5.65, "mean_strain_in_plane_percent": -1.93, "strain_along_growth_axis_percent": 0.99, "mean_tensile_stress_in_plane_GPa": -3.6, "mean_bond_lengths_A": {"Ge–Ge": 2.423}, "band_gap_eV": {"HSE06": 0.632, "HSE06 with spin–orbit coupling": 0.548}, "HSE06_valleys_above_conduction_edge_eV": {"L": [0.36, 0.36, 0.0, 0.0], "Δ": [0.32, 0.32, 0.11], "X": [0.52, 0.52, 0.15], "Γ": [0.42]}, "r2SCAN_splitting_of_top_two_valence_bands_eV": 0.122, "structure_before_relaxing": {"cell_A": [[3.918, 0.0, 0.0], [0.0, 5.541, 0.0], [0.0, 0.0, 4.042]], "symbols": ["Ge", "Ge", "Ge", "Ge"], "positions_A": [[0.0, 0.0, 1.011], [0.0, 1.385, 3.032], [1.959, 2.77, 3.032], [1.959, 4.156, 1.011]]}, "structure_after_relaxing": {"cell_A": [[3.918, 0.0, 0.0], [0.0, 5.541, 0.0], [0.0, 0.0, 4.035]], "symbols": ["Ge", "Ge", "Ge", "Ge"], "positions_A": [[-0.0, 0.011, 1.009], [0.0, 1.374, 3.026], [1.959, 2.782, 3.026], [1.959, 4.144, 1.009]]}}, "superlattice_before_relaxing": {"cell_A": [[7.836, 0.0, 0.0], [0.0, 11.082, 0.0], [0.0, 0.0, 32.102]], "symbols": ["Sn", "Si", "Si", "Si", "Sn", "Si", "Si", "Si", "Si", "Ge", "Si", "Ge", "Sn", "Ge", "Ge", "Si", "Si", "Si", "Si", "Ge", "Ge", "Si", "Si", "Si", "Si", "Si", "Ge", "Sn", "Si", "Si", "Si", "Si", "Sn", "Si", "Si", "Si", "Sn", "Si", "Si", "Si", "Si", "Ge", "Si", "Ge", "Sn", "Ge", "Ge", "Si", "Si", "Si", "Si", "Ge", "Ge", "Si", "Si", "Si", "Si", "Si", "Ge", "Sn", "Si", "Si", "Si", "Si", "Ge", "Ge", "Ge", "Ge", "Ge", "Ge", "Ge", "Ge", "Ge", "Ge", "Ge", "Ge", "Ge", "Ge", "Ge", "Ge", "Ge", "Ge", "Ge", "Ge", "Ge", "Ge", "Ge", "Ge", "Ge", "Ge", "Ge", "Ge", "Ge", "Ge", "Ge", "Ge", "Ge", "Ge", "Ge", "Ge", "Ge", "Ge", "Ge", "Ge", "Ge", "Ge", "Ge", "Ge", "Ge", "Ge", "Ge", "Ge", "Ge", "Ge", "Ge", "Ge", "Ge", "Ge", "Ge", "Ge", "Ge", "Ge", "Ge", "Ge", "Ge", "Ge", "Ge", "Ge"], "positions_A": [[0.088, 0.147, 1.001], [0.007, 1.621, 3.033], [2.014, 2.834, 2.992], [1.984, 4.174, 0.994], [7.836, 0.004, 4.99], [0.013, 1.619, 6.948], [2.013, 2.835, 6.985], [2.109, 4.061, 4.991], [0.024, 5.525, 0.997], [0.051, 6.958, 2.904], [2.043, 8.286, 3.002], [2.101, 9.656, 1.029], [0.014, 5.452, 4.986], [7.835, 6.955, 7.07], [2.041, 8.291, 6.977], [2.058, 9.604, 4.963], [3.837, 0.146, 1.0], [3.9, 1.403, 2.975], [5.814, 2.797, 3.002], [5.851, 4.172, 1.002], [3.912, 0.012, 4.99], [3.89, 1.402, 7.006], [5.813, 2.796, 6.977], [5.724, 4.067, 4.986], [3.892, 5.554, 0.997], [3.878, 6.817, 3.01], [5.806, 8.204, 3.084], [5.754, 9.646, 0.969], [3.899, 5.51, 4.987], [3.923, 6.814, 6.964], [5.805, 8.196, 6.89], [5.776, 9.593, 5.014], [0.088, 0.147, 8.983], [0.007, 1.621, 11.015], [2.014, 2.834, 10.974], [1.984, 4.174, 8.976], [7.836, 0.004, 12.972], [0.013, 1.619, 14.93], [2.013, 2.835, 14.967], [2.109, 4.061, 12.973], [0.024, 5.525, 8.979], [0.051, 6.958, 10.885], [2.043, 8.286, 10.984], [2.101, 9.656, 9.011], [0.014, 5.452, 12.968], [7.835, 6.955, 15.052], [2.041, 8.291, 14.959], [2.058, 9.604, 12.945], [3.837, 0.146, 8.982], [3.9, 1.403, 10.957], [5.814, 2.797, 10.984], [5.851, 4.172, 8.984], [3.912, 0.012, 12.972], [3.89, 1.402, 14.988], [5.813, 2.796, 14.959], [5.724, 4.067, 12.968], [3.892, 5.554, 8.979], [3.878, 6.817, 10.992], [5.806, 8.204, 11.066], [5.754, 9.646, 8.951], [3.899, 5.51, 12.969], [3.923, 6.814, 14.946], [5.805, 8.196, 14.872], [5.776, 9.593, 12.996], [0.0, 0.011, 16.973], [0.0, 1.374, 18.99], [1.959, 2.782, 18.99], [1.959, 4.144, 16.973], [0.0, 0.011, 21.007], [0.0, 1.374, 23.024], [1.959, 2.782, 23.024], [1.959, 4.144, 21.007], [0.0, 0.011, 25.042], [0.0, 1.374, 27.059], [1.959, 2.782, 27.059], [1.959, 4.144, 25.042], [0.0, 0.011, 29.076], [0.0, 1.374, 31.093], [1.959, 2.782, 31.093], [1.959, 4.144, 29.076], [0.0, 5.552, 16.973], [0.0, 6.915, 18.99], [1.959, 8.323, 18.99], [1.959, 9.685, 16.973], [0.0, 5.552, 21.007], [0.0, 6.915, 23.024], [1.959, 8.323, 23.024], [1.959, 9.685, 21.007], [0.0, 5.552, 25.042], [0.0, 6.915, 27.059], [1.959, 8.323, 27.059], [1.959, 9.685, 25.042], [0.0, 5.552, 29.076], [0.0, 6.915, 31.093], [1.959, 8.323, 31.093], [1.959, 9.685, 29.076], [3.918, 0.011, 16.973], [3.918, 1.374, 18.99], [5.877, 2.782, 18.99], [5.877, 4.144, 16.973], [3.918, 0.011, 21.007], [3.918, 1.374, 23.024], [5.877, 2.782, 23.024], [5.877, 4.144, 21.007], [3.918, 0.011, 25.042], [3.918, 1.374, 27.059], [5.877, 2.782, 27.059], [5.877, 4.144, 25.042], [3.918, 0.011, 29.076], [3.918, 1.374, 31.093], [5.877, 2.782, 31.093], [5.877, 4.144, 29.076], [3.918, 5.552, 16.973], [3.918, 6.915, 18.99], [5.877, 8.323, 18.99], [5.877, 9.685, 16.973], [3.918, 5.552, 21.007], [3.918, 6.915, 23.024], [5.877, 8.323, 23.024], [5.877, 9.685, 21.007], [3.918, 5.552, 25.042], [3.918, 6.915, 27.059], [5.877, 8.323, 27.059], [5.877, 9.685, 25.042], [3.918, 5.552, 29.076], [3.918, 6.915, 31.093], [5.877, 8.323, 31.093], [5.877, 9.685, 29.076]]}, "superlattice_after_relaxing": {"cell_A": [[7.836, 0.0, 0.0], [0.0, 11.082, 0.0], [0.0, 0.0, 32.102]], "symbols": ["Sn", "Si", "Si", "Si", "Sn", "Si", "Si", "Si", "Si", "Ge", "Si", "Ge", "Sn", "Ge", "Ge", "Si", "Si", "Si", "Si", "Ge", "Ge", "Si", "Si", "Si", "Si", "Si", "Ge", "Sn", "Si", "Si", "Si", "Si", "Sn", "Si", "Si", "Si", "Sn", "Si", "Si", "Si", "Si", "Ge", "Si", "Ge", "Sn", "Ge", "Ge", "Si", "Si", "Si", "Si", "Ge", "Ge", "Si", "Si", "Si", "Si", "Si", "Ge", "Sn", "Si", "Si", "Si", "Si", "Ge", "Ge", "Ge", "Ge", "Ge", "Ge", "Ge", "Ge", "Ge", "Ge", "Ge", "Ge", "Ge", "Ge", "Ge", "Ge", "Ge", "Ge", "Ge", "Ge", "Ge", "Ge", "Ge", "Ge", "Ge", "Ge", "Ge", "Ge", "Ge", "Ge", "Ge", "Ge", "Ge", "Ge", "Ge", "Ge", "Ge", "Ge", "Ge", "Ge", "Ge", "Ge", "Ge", "Ge", "Ge", "Ge", "Ge", "Ge", "Ge", "Ge", "Ge", "Ge", "Ge", "Ge", "Ge", "Ge", "Ge", "Ge", "Ge", "Ge", "Ge", "Ge", "Ge", "Ge"], "positions_A": [[0.1, 0.125, 1.021], [0.009, 1.622, 3.04], [2.019, 2.822, 3.036], [1.972, 4.179, 1.065], [7.836, -0.004, 4.999], [0.013, 1.595, 6.977], [2.009, 2.818, 7.014], [2.108, 4.051, 5.029], [0.031, 5.526, 1.007], [0.051, 6.97, 2.906], [2.051, 8.273, 3.043], [2.095, 9.629, 1.071], [0.012, 5.444, 4.983], [7.832, 6.948, 7.073], [2.04, 8.283, 6.992], [2.06, 9.6, 4.988], [3.829, 0.121, 1.025], [3.899, 1.386, 2.995], [5.81, 2.784, 3.037], [5.866, 4.187, 1.072], [3.914, 0.005, 5.012], [3.892, 1.393, 7.023], [5.818, 2.78, 7.0], [5.725, 4.052, 5.017], [3.889, 5.539, 1.049], [3.877, 6.798, 3.057], [5.796, 8.193, 3.119], [5.765, 9.643, 1.01], [3.901, 5.494, 5.028], [3.925, 6.811, 6.991], [5.805, 8.196, 6.925], [5.774, 9.588, 5.045], [0.088, 0.135, 9.03], [0.012, 1.633, 11.055], [2.016, 2.852, 10.992], [1.982, 4.17, 8.989], [7.838, -0.006, 12.996], [-0.004, 1.483, 15.057], [1.997, 2.722, 14.957], [2.098, 4.043, 13.017], [0.025, 5.518, 8.983], [0.057, 6.938, 10.899], [2.049, 8.264, 10.985], [2.104, 9.644, 9.025], [0.008, 5.453, 13.0], [7.803, 7.023, 15.039], [2.023, 8.313, 14.931], [2.06, 9.603, 12.917], [3.837, 0.138, 8.995], [3.897, 1.414, 10.952], [5.815, 2.798, 10.988], [5.854, 4.165, 8.992], [3.913, 0.007, 12.939], [3.917, 1.36, 14.957], [5.835, 2.736, 14.937], [5.736, 4.049, 12.977], [3.894, 5.542, 8.994], [3.875, 6.781, 11.015], [5.804, 8.169, 11.113], [5.752, 9.63, 9.003], [3.907, 5.498, 13.01], [3.944, 6.892, 14.933], [5.807, 8.319, 14.97], [5.773, 9.603, 13.014], [-0.011, 0.037, 16.949], [-0.003, 1.373, 18.979], [1.952, 2.797, 18.944], [1.973, 4.139, 16.898], [-0.0, 0.021, 20.993], [0.0, 1.394, 22.996], [1.962, 2.799, 22.997], [1.958, 4.155, 20.971], [-0.001, 0.021, 24.997], [-0.005, 1.362, 27.017], [1.96, 2.763, 27.042], [1.962, 4.147, 25.031], [0.003, 0.023, 29.042], [0.021, 1.494, 30.967], [1.972, 2.895, 31.108], [1.971, 4.16, 29.033], [-0.007, 5.544, 16.963], [-0.001, 6.904, 18.98], [1.949, 8.336, 18.946], [1.969, 9.716, 16.93], [0.001, 5.565, 21.005], [0.001, 6.921, 23.02], [1.961, 8.33, 23.006], [1.956, 9.688, 20.979], [0.001, 5.559, 25.039], [-0.004, 6.934, 27.05], [1.956, 8.345, 27.057], [1.959, 9.697, 25.026], [0.011, 5.553, 29.053], [0.033, 6.85, 31.109], [1.98, 8.303, 31.122], [1.96, 9.685, 29.101], [3.922, 0.043, 16.947], [3.918, 1.396, 18.969], [5.881, 2.797, 18.952], [5.859, 4.127, 16.9], [3.916, 0.019, 20.982], [3.917, 1.383, 23.006], [5.873, 2.798, 23.001], [5.876, 4.159, 20.975], [3.919, 0.022, 25.028], [3.924, 1.363, 27.066], [5.878, 2.782, 27.058], [5.874, 4.15, 25.034], [3.917, 0.021, 29.111], [3.886, 1.417, 31.126], [5.856, 2.831, 31.118], [5.868, 4.162, 29.072], [3.921, 5.569, 16.921], [3.916, 6.932, 18.944], [5.884, 8.333, 18.951], [5.859, 9.689, 16.927], [3.915, 5.567, 20.966], [3.916, 6.915, 22.997], [5.874, 8.325, 22.989], [5.877, 9.691, 20.974], [3.917, 5.565, 25.029], [3.922, 6.948, 27.039], [5.88, 8.355, 27.019], [5.877, 9.697, 24.995], [3.911, 5.562, 29.037], [3.899, 6.835, 31.109], [5.874, 8.206, 30.994], [5.878, 9.681, 29.059]]}, "run_times": ["r²SCAN+rVV10 relaxation of a strained layer in VASP, 2 runs (4 to 32 atoms): 152 to 2,429 s each on 16 vCPUs (Intel Xeon).", "r²SCAN and HSE06 levels of a strained layer in VASP, 2 runs (4 to 32 atoms): 218 to 2,240 s each on 16 vCPUs (AMD EPYC, Intel Xeon).", "r²SCAN levels of a strained layer, without and with spin–orbit coupling, in VASP, 2 runs (4 to 32 atoms): 52 to 985 s each on 16 vCPUs (AMD EPYC, Intel Xeon).", "r²SCAN relaxation of the superlattice in VASP (128 atoms): 1,532 s on 60 vCPUs (Intel Xeon)."]}